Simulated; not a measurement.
{"formula": "Nd(HCO2)3", "space_group": "R3m", "property": "surface energy and band edges", "of": {"face": "(1 0 -1 1)", "terminations": ["2 H, with 2 O at 0.80 Å beneath it as cut", "O, with O at 0.18 Å and C at 0.68 Å beneath it as cut"]}, "method": {"name": "r²SCAN on a slab", "program": "our DFT code"}, "notes": ["The cut breaks 8.5 Nd–O (2.55 to 2.58 Å) bonds per nm², for the two new faces together.", "The slab's two sides differ, so its energy and stress are their means, and any pair of numbers is in the order of the terminations.", "The slab is bare and stoichiometric. A learned potential (PET-OMat) chose its cut.", "The remaining notes are on the crystal's structure and ground state.", "Nd is calculated as trivalent, with its 4f electrons held in the core, so their moment and levels are left out. Its PAW file is pslibrary's, regenerated with an added f projector that was set by agreement with VASP.", "The gap in r²SCAN is usually too narrow, but the 4f levels that are left out, above all Pr's and Tb's, can really lie inside a wide gap, and make the real one narrower still."], "caution": "Some of these results are doubtful; see the notes after them.", "values": {"mean_surface_energy_J_per_m2": null, "ionisation_energy_eV": null, "electron_affinity_eV": null}, "structure": {"cell": {"a": 10.588, "c": 4.082}, "sites": [["Nd", "3a", 0, 0, 0], ["H", "9b", 0.1613, 0.8387, 0.4634], ["C", "9b", 0.1802, 0.8198, 0.2082], ["O", "9b", 0.1339, 0.8661, 0.983], ["O", "9b", 0.2485, 0.7515, 0.1628]], "relaxed_in": "r²SCAN", "starting_structure": "a measured one from the Crystallography Open Database", "slab": {"atoms": 65, "thickness_A": 18.6, "surface_cell": {"a": 6.26, "b": 6.26, "gamma": 115.4}}}, "ground_state": {"method": "r²SCAN", "program": "our DFT code", "energy_above_hull_meV_per_atom": 122, "magnetic_order_without_4f_moments": "none"}, "notes_on_the_results": {"notes": ["As cut, the slab has an electric field inside, from a polar cut or from charge that passes between its sides, and it wasn't relaxed. Another termination of this face needn't have one. Such a field tilts a slab's levels, and makes its energy depend on its thickness. So its figures are unreliable, and none is given as a value."], "on_the_method": {"known_error": "None applies, since it gives no value."}}, "run_times": {"this_property": ["The learned potential PET-OMat, first guess at the structure, which DFT may not use (13 atoms): 10 s on 4 vCPUs (Intel Xeon).", "The learned potential PET-OMat, screening and relaxations of candidate slabs, 3 runs (at most 128 atoms): from 2.3 min (1 face) to 12 min (12 faces) on 16 vCPUs (AMD EPYC), summing to 19 min.", "Our DFT code, r²SCAN relaxation in a fixed cell, 2 runs (12 k-points, cell with vacuum, 9 steps): 24 s (26 atoms) and 32 s (39 atoms) on 16 vCPUs (Intel Xeon).", "Our DFT code, r²SCAN single point, 5 runs: from 22 s (13 atoms, 112 k-points) to 47 s (26 atoms, 20 k-points, cell with vacuum) on 4 vCPUs (Intel Xeon), summing to 2.4 min.", "Our DFT code, r²SCAN single point, 3 runs (cell with vacuum): from 31 s (39 atoms, 20 k-points) to 49 s (78 atoms, 12 k-points) on 16 vCPUs (Intel Xeon), summing to 1.9 min.", "Our DFT code, r²SCAN single point with band energies (39 atoms, 20 k-points, bands at 35 k-points, cell with vacuum): 23 s on 16 vCPUs (AMD EPYC).", "Our DFT code, r²SCAN single point with band energies, 2 runs (13 atoms, bands at 1 k-point): 11 s (45 k-points) and 11 s (54 k-points) on 4 vCPUs (Intel Xeon).", "Our DFT code, HSE06 single point with band energies (13 atoms, 45 k-points, bands at 1 k-point): 18 s on 16 vCPUs (Intel Xeon).", "Our DFT code, HSE06 single point (26 atoms, 6 k-points, cell with vacuum): 88 s on 16 vCPUs (Intel Xeon).", "Together these used 6.5 vCPU-hours.", "These runs were for 3 cuts of its faces together."]}}